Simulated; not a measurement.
{"formula": "Ni3Mo2O8(TeO3)", "space_group": "C2/m", "property": "dielectric response", "method": {"name": "r²SCAN+U (U = 2.4 eV on Ni and 2.7 eV on Mo) finite displacements for the vibrations and the Born charges, by forces and Berry phases, and HSE06 perturbation theory for the electronic permittivity, at 0 K, in its magnetic order", "program": "dft", "known_error": "In our tests of this method on magnetic insulators in which HSE06 gave a value, most of them with a U, the electronic permittivity was typically 5% from the measured one (12 crystals, whose mean errors reached 10%), and the static one typically 7% (15, many measured at room temperature, whose mean errors reached 21%)."}, "notes": ["Perturbation theory here doesn't take r²SCAN with spin, so the electronic permittivity is HSE06's, on the same structure.", "The indices and the reflectance, at normal incidence, hold well below the gap and above the vibrations, and the polarisability is by Clausius and Mossotti's relation. A single permittivity is a mean over directions, and the single index and the reflectance follow from the mean electronic permittivity. The principal indices are listed lowest first, and the birefringence is their spread.", "Tensors have x along a and y in the plane of a and b, and a Born tensor is that of the atom at its site's listed position, with a row for each direction of the field. An element's sites are numbered in the structure's order.", "The listed frequencies are harmonic, at Γ and transverse, with each degenerate set given once. Stability away from Γ wasn't calculated.", "The values leave out spin–orbit coupling.", "The remaining notes are on the crystal's structure and ground state.", "In our tests on oxides of divalent Mn or Ni, the gap in r²SCAN with a U was mostly too narrow, by up to 1.8 eV.", "r²SCAN+U can choose the wrong magnetic order, or give one to a crystal that really has none."], "structure": {"cell": {"a": 9.581, "b": 8.772, "c": 10.097, "beta": 103.41}, "sites": [["Ni", "4i", 0.2391, 0, 0.8901], ["Ni", "8j", 0.2379, 0.1755, 0.6322], ["Mo", "4g", 0, 0.2856, 0], ["Mo", "4i", 0.4667, 0, 0.2628], ["Te", "4i", 0.0841, 0, 0.3154], ["O", "4i", 0.1191, 0, 0.692], ["O", "4i", 0.3682, 0, 0.6052], ["O", "4i", 0.3943, 0, 0.0642], ["O", "8j", 0.1157, 0.1633, 0.9429], ["O", "8j", 0.1195, 0.3461, 0.1698], ["O", "8j", 0.1269, 0.3436, 0.6969], ["O", "8j", 0.1349, 0.1657, 0.4325]], "relaxed_in": "r²SCAN+U (U = 2.4 eV on Ni and 2.7 eV on Mo)", "starting_structure": "a measured one from the Crystallography Open Database"}, "values": {"static_permittivity": 9.12, "electronic_permittivity": 4.36, "ionic_permittivity": 4.77, "refractive_index": 2.09, "principal_refractive_indices": [2.024, 2.098, 2.138], "birefringence": 0.114, "reflectance_below_the_gap": 0.124, "electronic_polarisability_Å3_per_formula_unit": 26.0, "static_permittivity_tensor": [[9.38, 0, 1.14], [0, 9.09, 0], [1.14, 0, 8.91]], "electronic_permittivity_tensor": [[4.46, 0, 0.2], [0, 4.4, 0], [0.2, 0, 4.21]], "born_charges_e": [{"site": "Ni1", "mean": 2.35, "tensor": [[2.98, 0, 0.23], [0, 2.22, 0], [0.37, 0, 1.86]]}, {"site": "Ni2", "mean": 2.55, "tensor": [[2.51, -0.11, -0.03], [0.06, 2.55, 0.18], [0.36, -0.26, 2.59]]}, {"site": "Mo1", "mean": 5.05, "tensor": [[4.79, 0, 0.55], [0, 5.12, 0], [-0.32, 0, 5.23]]}, {"site": "Mo2", "mean": 4.99, "tensor": [[4.85, 0, 0.53], [0, 4.98, 0], [-0.4, 0, 5.14]]}, {"site": "Te", "mean": 3.39, "tensor": [[3.76, 0, 0.58], [0, 3.62, 0], [0.85, 0, 2.79]]}, {"site": "O1", "mean": -2.01, "tensor": [[-3.17, 0, 0.11], [0, -1.4, 0], [-0.95, 0, -1.47]]}, {"site": "O2", "mean": -1.98, "tensor": [[-2.72, 0, -1.32], [0, -1.27, 0], [-1.13, 0, -1.94]]}, {"site": "O3", "mean": -2.14, "tensor": [[-1.46, 0, -0.25], [0, -1.99, 0], [0.16, 0, -2.98]]}, {"site": "O4", "mean": -1.68, "tensor": [[-2.04, 1.17, 0.48], [1.35, -1.97, -0.67], [0.46, -0.53, -1.03]]}, {"site": "O5", "mean": -2.18, "tensor": [[-1.96, -0.18, -0.73], [-0.04, -1.73, -0.74], [-0.43, -0.49, -2.85]]}, {"site": "O6", "mean": -1.72, "tensor": [[-1.87, 1.25, 0.38], [1.21, -2.39, -0.47], [0.49, -0.52, -0.89]]}, {"site": "O7", "mean": -1.8, "tensor": [[-1.16, -0.61, -0.32], [-0.42, -2.09, -0.93], [-0.18, -0.32, -2.14]]}], "infrared_active_frequencies_cm-1": [85, 87, 116, 126, 133, 140, 167, 187, 197, 200, 216, 218, 222, 229, 236, 252, 258, 263, 267, 278, 304, 309, 316, 328, 337, 353, 367, 372, 380, 383, 402, 408, 412, 430, 436, 452, 468, 598, 648, 671, 688, 689, 745, 761, 894, 921, 934, 940], "permittivity_that_each_adds": [0.15, 0.03, 0.0, 0.2, 0.0, 0.08, 0.01, 0.01, 0.07, 0.03, 0.1, 0.1, 0.02, 0.0, 0.01, 0.09, 0.08, 0.05, 0.22, 0.2, 0.29, 0.19, 0.02, 0.2, 0.08, 0.28, 0.16, 0.07, 0.11, 0.02, 0.04, 0.0, 0.03, 0.23, 0.14, 0.1, 0.04, 0.57, 0.01, 0.09, 0.13, 0.1, 0.05, 0.06, 0.11, 0.09, 0.06, 0.05], "other_optical_frequencies_cm-1": [78, 80, 100, 111, 129, 142, 150, 152, 155, 162, 181, 183, 188, 206, 209, 224, 227, 250, 254, 259, 264, 271, 275, 286, 302, 316, 321, 358, 360, 366, 380, 384, 390, 401, 411, 415, 426, 438, 485, 496, 604, 614, 661, 704, 737, 741, 783, 880, 901, 938, 960], "highest_polar_longitudinal_frequency_cm-1": 984}, "ground_state": {"method": "r²SCAN+U", "program": "dft", "energy_above_hull_meV_per_atom": 0, "magnetic_order": "antiferromagnetic"}, "notes_on_the_results": {"notes": ["Of the 4.77 that the ions add to the mean permittivity, 0.57 comes from the vibration at 598 cm⁻¹ (kinetic energy 87% O). The lowest vibration that adds 0.1 or more is at 85 cm⁻¹ (44% Te, 24% Ni, 17% O and 14% Mo), and adds 0.15. The polar vibrations' mean frequency, weighted by what each adds and taken over inverse squares, is 247 cm⁻¹.", "The lowest optical vibration's kinetic energy is 40% Mo, 27% Ni and 26% O, and the highest one's 92% O.", "The structure's symmetry forbids piezoelectricity.", "For comparison, the crystal was relaxed again and calculated wholly in PBEsol, with a U of 4.38 eV on Mo and 6.2 eV on Ni. Its volume there is 0.2% smaller. Its gap on the k-mesh is then 2.87 eV. That gives a mean electronic permittivity of 4.86 and a static one of 9.95, with the lowest vibration at 76 cm⁻¹. That relaxation, and any run in PBEsol with phonons or Berry phases, count in this record's times, but not in its values."]}, "run_times": {"this_property": ["r²SCAN+U finite-difference Γ-point phonons with their ground state (68 atoms, 15 k-points, spin-polarised): 41 min on 16 vCPUs (AMD EPYC).", "r²SCAN+U single point with Berry-phase polarisation, 58 runs (68 atoms, 3×3×3 k-mesh, spin-polarised): 9.4 to 35 min each on 16 vCPUs, summing to 23 h.", "HSE06 single point (68 atoms, 6 k-points, spin-polarised): 2.1 min on 16 vCPUs (AMD EPYC).", "HSE06 DFPT permittivity and Born charges with their ground state (68 atoms, 6 k-points, spin-polarised): 1.8 h on 32 vCPUs (AMD EPYC).", "PBEsol+U single point, 2 runs (68 atoms, spin-polarised): 20 s (15 k-points) and 52 s (60 k-points) on 16 vCPUs (AMD EPYC).", "PBEsol+U relaxation (68 atoms, 15 k-points, spin-polarised, 6 steps): 35 s on 16 vCPUs (AMD EPYC).", "PBEsol+U single point with band energies, 2 runs (68 atoms, 60 k-points, spin-polarised): 2.2 min (bands at 59 k-points) and 2.7 min (bands at 62 k-points) on 16 vCPUs (AMD EPYC).", "PBEsol+U DFPT Γ-point phonons, permittivity and Born charges with their ground state (68 atoms, 3×3×3 k-mesh, further k-points of its own for the field's response, spin-polarised): 52 min on 16 vCPUs (AMD EPYC).", "Together these used 452 vCPU-hours."]}}